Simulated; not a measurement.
{"material": "amorphous SiO₂/largely crystalline HfO₂ with an oxide layer of 75% Ge and 25% Th", "family": "dipole layers between amorphous silica and largely crystalline hafnia", "design": {"dopant": "Ge", "codopant": "Th", "share": 25}, "added_cations_1e14_per_cm2": {"Ge": 5.44, "Th": 1.81}, "method": "Learned potentials made this structure. NEP89 quenched the two films, and PET-MAD relaxed them, and then, with every mass set to 25 u, melted the middle of the stack at 5000 K, held it at 3200 K for 4.5 ps, cooled it to 1400 K in 9 ps and then to 100 K, and relaxed it. r²SCAN at 500 eV (PAW, Γ point, dipole correction) then relaxed it for up to 12 steps, towards 0.12 eV/Å. Atoms tagged 0 stayed where the potentials put them, and those tagged 2 moved as one body. The undoped stacks' and crystalline oxides' values were calculated beforehand in the DFT code, with the same PAW files. A threshold shift is the vacuum step of a blank, which is the same stack with a layer of HfO₂, less this stack's.", "check_against_measurements": "This method missed its check: for six elements, differences between mean shifts were 0.32 V off, where 0.25 was allowed and predicting no change gives 0.44. That supports a large change's direction, and not its size. The other quantities are unchecked. No measured shift was compared for Ge. No measured shift was compared for Th.", "limits": "There is no silicon channel, gate metal or fixed charge, and the layer was put at the interface by hand. The potentials have no explicit long-range electrostatics. PET-MAD's energies favour large dipoles more than r²SCAN's do, so it probably exaggerates differences between layers. The slab's free faces can set its gap. The melt's height is fixed by an assumed volume for each oxide, which the added thickness mostly repeats.", "note": "This is one small glass. Its step scatters from glass to glass by 0.6 to 1.2 V, depending on the layer, so only the mean of many is a prediction. A state's shares are as the DFT code divides it among the atoms, and another division would give other shares.", "zero_of_the_shifts": "The blank only adds HfO₂ to HfO₂, which should shift nothing, yet its vacuum step lies 0.26 ± 0.05 V from that of the stack with no layer, for an unknown cause. So the zero of these shifts is unsure by about that much, and those from the blank were mostly more negative than the measured ones. This layer's mean shift is negative from the blank and positive from the stack with no layer, so the calculation doesn't show which way it moves a threshold.", "threshold_shift_of_all_cells_V": {"mean": -0.106, "standard_error": 0.07, "cells": 124, "mean_from_the_stack_with_no_layer": 0.166}, "r2SCAN": {"vacuum_step_hafnia_less_silica_eV": -3.146, "slab_gap_eV": 2.219, "highest_filled_state_shares": {"O": 0.95, "Si": 0.05, "Hf": 0.0, "Th": 0.0, "Ge": 0.0}, "lowest_empty_state_shares": {"O": 0.47, "Si": 0.0, "Hf": 0.5, "Th": 0.01, "Ge": 0.01}, "threshold_shift_V": 1.291, "largest_force_left_eV_per_angstrom": 0.057, "dopants": {"Ge": {"effective_coordination_number": 3.95, "oxygen_bond_angstrom": 1.747, "share_of_its_oxygens_on_Si": 0.33, "share_of_its_oxygens_on_Hf": 0.43}, "Th": {"effective_coordination_number": 4.55, "oxygen_bond_angstrom": 2.274, "share_of_its_oxygens_on_Si": 0.4, "share_of_its_oxygens_on_Hf": 0.3}}, "Si_O_Si_bridges": 43, "oxygens_on_one_Si": 11, "O_O_bonds": 0}, "structure_from_the_learned_potentials": {"cell_angstrom": [10.5, 10.5, 29.0], "elements": "O O O O O O O O O O Si O O Si O Si O Si Si Si O O Si O Si Si O O O O O O O O O Si Si Si Si O O O O Si Si Si Si O O O O O O Si O Si Si Si O Si Si O O O Si O O O O O O O Hf O O Hf O O O Hf Hf O Hf O Hf Hf Hf Hf O Hf O O Hf O O O Hf Hf Hf O O O O O O O O O O O O Hf Hf O Hf Hf O O O Hf O O Hf O O O O O Hf O O O O O O Hf O O Hf O O O O Hf Th Ge Ge O O O Ge O O O O Ge Ge O Ge O O O O O Th O O O", "tags": "000000101001100110010111001110000001011111110011010100101011101010111111111211222211112211212122112222211112221211221211111121212122122122112222111111111111111111111111", "positions_angstrom": [[5.554, 1.892, 6.135], [6.562, 4.452, 5.627], [10.26, 9.547, 7.573], [0.335, 1.472, 8.691], [4.855, 10.169, 7.5], [3.696, 0.195, 5.159], [9.784, 3.008, 11.525], [0.95, 10.071, 5.246], [4.785, 4.282, 20.084], [6.982, 8.707, 7.601], [5.445, 3.518, 6.429], [2.792, 2.967, 14.245], [5.28, 2.745, 10.834], [2.313, 3.588, 6.063], [0.058, 5.784, 7.838], [4.236, 6.195, 9.448], [4.39, 9.697, 13.455], [0.138, 5.9, 6.224], [1.889, 1.726, 8.295], [3.999, 6.585, 12.577], [4.656, 7.613, 8.405], [2.683, 6.221, 8.632], [3.811, 5.302, 16.397], [7.58, 3.867, 10.008], [2.177, 0.62, 5.619], [10.296, 10.442, 8.901], [7.385, 2.813, 12.415], [0.862, 7.37, 9.939], [8.247, 0.506, 11.645], [8.821, 9.131, 5.542], [3.919, 3.954, 5.972], [5.776, 3.847, 8.019], [0.394, 7.495, 5.874], [2.238, 0.575, 7.228], [6.264, 9.827, 5.359], [9.152, 7.39, 12.037], [7.304, 8.705, 5.987], [3.732, 3.053, 10.346], [1.157, 5.994, 9.078], [9.409, 5.795, 11.711], [8.711, 10.424, 9.264], [5.882, 5.77, 9.557], [3.998, 6.871, 11.006], [2.554, 3.891, 12.918], [7.601, 5.665, 6.069], [6.919, 4.729, 8.823], [7.786, 9.853, 10.458], [2.842, 7.369, 13.437], [7.612, 5.646, 7.692], [3.753, 4.552, 9.847], [9.173, 5.46, 5.623], [2.35, 9.24, 11.618], [2.057, 3.175, 7.61], [10.387, 9.056, 6.03], [0.567, 9.899, 10.163], [5.102, 0.3, 6.015], [6.543, 3.648, 11.293], [5.566, 8.991, 8.365], [1.038, 4.523, 12.8], [1.016, 8.595, 10.959], [8.743, 1.954, 12.28], [7.103, 7.134, 5.532], [3.702, 5.045, 12.982], [1.957, 2.213, 5.197], [10.465, 4.508, 11.516], [1.336, 4.87, 5.713], [6.272, 9.612, 9.839], [6.31, 5.012, 12.137], [2.79, 2.919, 11.677], [0.762, 4.783, 10.135], [3.054, 1.853, 9.442], [8.254, 8.366, 11.082], [4.606, 2.839, 18.627], [9.795, 1.69, 18.307], [8.238, 6.786, 20.127], [1.199, 7.064, 22.309], [6.839, 9.355, 14.586], [6.288, 4.044, 18.154], [8.199, 5.699, 23.784], [9.949, 4.4, 23.413], [4.702, 1.815, 22.312], [4.702, 5.696, 23.781], [9.937, 5.473, 19.718], [8.247, 4.276, 19.662], [1.141, 2.449, 17.959], [8.325, 7.919, 18.29], [6.447, 9.648, 23.411], [6.452, 4.403, 23.412], [5.15, 5.814, 15.708], [6.423, 0.25, 19.811], [6.448, 8.176, 22.019], [0.223, 4.288, 18.283], [1.198, 1.814, 22.313], [1.268, 6.333, 20.161], [1.198, 8.504, 23.834], [8.197, 0.446, 23.788], [4.584, 7.94, 18.248], [9.923, 0.151, 19.652], [9.947, 9.65, 23.412], [2.95, 2.925, 22.027], [9.949, 2.926, 22.025], [8.196, 8.505, 23.831], [4.703, 3.256, 23.838], [4.628, 1.508, 20.212], [2.945, 9.14, 18.049], [3.075, 1.29, 18.025], [1.225, 1.552, 20.0], [4.696, 0.446, 23.783], [9.949, 8.175, 22.022], [2.949, 8.177, 22.021], [0.702, 7.85, 16.089], [8.199, 7.064, 22.306], [3.035, 5.402, 19.778], [9.827, 6.646, 18.12], [4.698, 7.064, 22.307], [2.95, 4.4, 23.414], [1.059, 9.549, 19.914], [1.2, 5.695, 23.782], [8.182, 2.724, 16.36], [6.471, 5.443, 19.649], [1.127, 0.376, 16.787], [8.122, 1.532, 20.184], [3.081, 10.308, 16.361], [2.654, 3.66, 18.873], [8.2, 3.257, 23.838], [8.008, 9.495, 19.603], [9.946, 5.647, 21.826], [6.448, 7.074, 18.265], [8.199, 1.813, 22.313], [9.628, 9.467, 17.811], [1.198, 3.253, 23.841], [2.942, 0.398, 21.827], [0.495, 3.074, 16.027], [2.949, 5.649, 21.827], [9.945, 0.397, 21.828], [2.76, 0.02, 19.694], [4.699, 8.504, 23.835], [6.446, 0.398, 21.827], [7.94, 2.707, 18.333], [4.91, 9.471, 19.517], [1.196, 0.445, 23.786], [6.451, 5.648, 21.824], [6.452, 2.926, 22.024], [2.948, 9.651, 23.412], [0.253, 5.707, 16.176], [8.331, 8.521, 14.838], [2.734, 9.115, 13.29], [0.067, 8.176, 12.224], [4.408, 1.08, 15.684], [9.522, 9.766, 14.999], [0.134, 9.485, 16.337], [2.361, 5.447, 15.739], [4.009, 3.645, 16.646], [2.009, 9.84, 14.68], [9.358, 1.813, 13.804], [4.279, 2.682, 15.108], [5.285, 8.616, 14.471], [4.567, 8.666, 16.122], [9.447, 2.891, 15.182], [5.734, 3.297, 14.48], [8.215, 7.462, 16.216], [4.584, 6.846, 20.097], [8.458, 7.302, 13.543], [3.635, 6.094, 17.86], [6.795, 5.146, 14.241], [9.135, 4.625, 14.761], [5.386, 7.135, 13.434], [6.296, 1.479, 18.23]]}, "structure_after_r2SCAN": {"cell_angstrom": [10.5, 10.5, 29.0], "elements": "O O O O O O O O O O Si O O Si O Si O Si Si Si O O Si O Si Si O O O O O O O O O Si Si Si Si O O O O Si Si Si Si O O O O O O Si O Si Si Si O Si Si O O O Si O O O O O O O Hf O O Hf O O O Hf Hf O Hf O Hf Hf Hf Hf O Hf O O Hf O O O Hf Hf Hf O O O O O O O O O O O O Hf Hf O Hf Hf O O O Hf O O Hf O O O O O Hf O O O O O O Hf O O Hf O O O O Hf Th Ge Ge O O O Ge O O O O Ge Ge O Ge O O O O O Th O O O", "tags": "000000101001100110010111001110000001011111110011010100101011101010111111111211222211112211212122112222211112221211221211111121212122122122112222111111111111111111111111", "positions_angstrom": [[5.554, 1.892, 6.135], [6.562, 4.452, 5.627], [10.26, 9.547, 7.573], [0.335, 1.472, 8.691], [4.855, 10.169, 7.5], [3.696, 0.195, 5.159], [9.722, 2.878, 11.457], [0.95, 10.071, 5.246], [4.422, 3.716, 19.974], [6.982, 8.707, 7.601], [5.445, 3.518, 6.429], [2.607, 2.654, 14.094], [5.255, 2.627, 10.812], [2.313, 3.588, 6.063], [0.058, 5.784, 7.838], [4.24, 6.172, 9.436], [4.165, 9.462, 13.505], [0.138, 5.9, 6.224], [1.889, 1.726, 8.295], [3.894, 6.366, 12.564], [4.656, 7.613, 8.405], [2.674, 6.191, 8.663], [3.485, 4.835, 16.307], [7.552, 3.833, 10.006], [2.177, 0.62, 5.619], [10.296, 10.442, 8.901], [7.353, 2.765, 12.405], [0.771, 7.291, 9.923], [8.12, 0.414, 11.591], [8.821, 9.131, 5.542], [3.919, 3.954, 5.972], [5.776, 3.847, 8.019], [0.394, 7.495, 5.874], [2.238, 0.575, 7.228], [6.264, 9.827, 5.359], [9.049, 7.257, 11.942], [7.304, 8.705, 5.987], [3.734, 2.994, 10.286], [1.144, 5.938, 9.07], [9.348, 5.669, 11.618], [8.7, 10.418, 9.245], [5.893, 5.769, 9.57], [3.962, 6.758, 11.027], [2.435, 3.703, 12.85], [7.601, 5.665, 6.069], [6.919, 4.729, 8.823], [7.755, 9.784, 10.386], [2.685, 7.104, 13.391], [7.612, 5.646, 7.692], [3.792, 4.495, 9.808], [9.173, 5.46, 5.623], [2.245, 9.084, 11.614], [2.057, 3.175, 7.61], [10.387, 9.056, 6.03], [0.503, 9.855, 10.184], [5.102, 0.3, 6.015], [6.494, 3.56, 11.252], [5.566, 8.991, 8.365], [0.932, 4.367, 12.753], [0.894, 8.51, 10.936], [8.664, 1.833, 12.195], [7.103, 7.134, 5.532], [3.617, 4.823, 12.993], [1.957, 2.213, 5.197], [10.4, 4.384, 11.438], [1.336, 4.87, 5.713], [6.229, 9.587, 9.826], [6.16, 4.878, 12.129], [2.705, 2.843, 11.549], [0.751, 4.694, 10.1], [3.096, 1.789, 9.38], [8.214, 8.274, 10.975], [4.264, 2.278, 18.527], [9.451, 1.152, 18.263], [7.857, 6.214, 20.033], [0.818, 6.42, 22.212], [6.632, 9.164, 14.588], [5.947, 3.483, 18.058], [7.818, 5.055, 23.687], [9.568, 3.755, 23.316], [4.321, 1.171, 22.215], [4.321, 5.052, 23.684], [9.557, 4.925, 19.608], [7.893, 3.7, 19.565], [0.798, 1.905, 17.892], [7.944, 7.378, 18.15], [6.066, 9.004, 23.314], [6.071, 3.759, 23.314], [4.846, 5.419, 15.741], [6.046, -0.331, 19.706], [6.067, 7.532, 21.922], [-0.101, 3.748, 18.244], [0.817, 1.17, 22.216], [0.891, 5.771, 20.08], [0.817, 7.86, 23.737], [7.816, -0.198, 23.691], [4.226, 7.383, 18.129], [9.56, -0.432, 19.55], [9.566, 9.006, 23.315], [2.569, 2.281, 21.93], [9.568, 2.282, 21.928], [7.815, 7.861, 23.734], [4.322, 2.612, 23.741], [4.283, 0.93, 20.128], [2.593, 8.59, 17.953], [2.779, 0.754, 17.984], [0.871, 0.952, 19.932], [4.315, -0.198, 23.686], [9.568, 7.531, 21.924], [2.568, 7.533, 21.924], [0.412, 7.406, 16.031], [7.818, 6.42, 22.209], [2.663, 4.834, 19.68], [9.414, 6.085, 17.99], [4.317, 6.42, 22.21], [2.569, 3.755, 23.317], [0.691, 8.961, 19.817], [0.819, 5.051, 23.685], [7.936, 2.207, 16.295], [6.112, 4.875, 19.54], [0.841, -0.115, 16.838], [7.742, 0.938, 20.098], [2.827, 9.874, 16.33], [2.308, 3.094, 18.791], [7.819, 2.612, 23.741], [7.623, 8.92, 19.481], [9.566, 5.003, 21.729], [6.084, 6.503, 18.163], [7.818, 1.169, 22.216], [9.29, 8.924, 17.731], [0.818, 2.609, 23.744], [2.561, -0.246, 21.73], [0.246, 2.591, 15.984], [2.568, 5.004, 21.73], [9.564, -0.247, 21.731], [2.396, -0.574, 19.6], [4.318, 7.86, 23.738], [6.065, -0.246, 21.73], [7.592, 2.135, 18.243], [4.542, 8.879, 19.441], [0.815, -0.199, 23.689], [6.07, 5.004, 21.727], [6.071, 2.282, 21.927], [2.567, 9.007, 23.315], [0.022, 5.258, 16.105], [8.077, 8.226, 14.743], [2.531, 8.838, 13.277], [-0.052, 8.06, 12.205], [4.099, 0.707, 15.65], [9.296, 9.43, 14.975], [-0.138, 9.028, 16.305], [2.097, 5.008, 15.544], [3.68, 3.193, 16.569], [1.74, 9.463, 14.685], [9.261, 1.541, 13.695], [4.041, 2.285, 15.001], [5.098, 8.388, 14.48], [4.375, 8.323, 16.132], [9.199, 2.483, 15.142], [5.51, 2.925, 14.432], [7.812, 7.092, 16.061], [4.215, 6.256, 20.004], [8.277, 7.1, 13.406], [3.187, 5.583, 17.777], [6.518, 4.835, 14.243], [8.861, 4.235, 14.814], [5.235, 6.889, 13.508], [5.949, 0.912, 18.13]]}, "run_times": ["melt and quench of 2 cells with the learned potential PET-MAD, 64 runs (168 atoms): 2,076 to 5,942 s each on 4 vCPUs (AMD EPYC, Intel Xeon).", "r²SCAN relaxation, 127 runs (168 atoms): 163 to 1,431 s each on 16 vCPUs (AMD EPYC, Intel Xeon).", "HSE06 single point, 4 runs (168 atoms): 518 to 877 s each on 16 vCPUs (AMD EPYC, Intel Xeon)."]}